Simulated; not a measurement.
{"formula": "RbPbTaS4", "space_group": "P2_1/m", "property": "orbital make-up of the electronic states", "method": {"name": "r²SCAN+rVV10, with Löwdin's projections of the states", "program": "our DFT code", "known_error": "In our tests on 61 crystals, our DFT code and VASP agreed within 0.05 eV on a centre and 1 point on a share nine times in ten, but another choice of orbitals often changes a share by 10 to 60% of itself, and typically moves a centre by 0.1 eV, or by 0.3 for an early metal's d and 0.7 for a metal's p."}, "notes": ["Our DFT code projects the states on free atoms' orbitals, made orthogonal by Löwdin's method, and our own script averages over energy, so counts and shares are approximate.", "A shell's centre is the mean energy of the middle 80% of its filled states, over all its element's atoms, and its marks are the means around their 10% and 90% points. Its count includes its share of the bonds, so a formally empty shell has one too.", "Energies are from the valence-band top, and states are counted down to −17 eV. A shell may have gaps between its marks, so its centre is a mean and needn't be a level. Weight in a distant band can pull a mark far out, and the centre too.", "The shares of the highest filled and the lowest empty state are means over any states that are degenerate with them. Those within 0.3 eV can differ, since a flatter band nearby can outweigh that state.", "The rest of the states lies in shells that aren't named, such as most elements' outer s, or in no orbital, as between the atoms. Most metals' empty p shells aren't projected on, so their neighbours' counts and shares take in part of that weight.", "These states are calculated without spin–orbit coupling, which would split Pb 6p, Rb 4p and Ta 5d.", "The remaining notes are on the crystal's structure and ground state.", "The gap in r²SCAN+rVV10 is typically 20 to 30% too narrow, by our tests.", "With spin–orbit coupling a gap in r²SCAN+rVV10 is usually too narrow, so it needn't be nearer the real one than the gap without."], "values": {"filled_shells": {"Rb 4p": {"electrons_per_atom": 6.0, "centre_eV": -9.85, "lower_mark_eV": -9.9, "upper_mark_eV": -9.8}, "Pb 6s": {"electrons_per_atom": 2.0, "centre_eV": -6.46, "lower_mark_eV": -8.4, "upper_mark_eV": -1.0}, "Pb 6p": {"electrons_per_atom": 1.4, "centre_eV": null, "lower_mark_eV": null, "upper_mark_eV": -1.3}, "Ta 5d": {"electrons_per_atom": 3.6, "centre_eV": null, "lower_mark_eV": null, "upper_mark_eV": -1.4}, "S 3p": {"electrons_per_atom": 4.7, "centre_eV": -1.72, "lower_mark_eV": -3.1, "upper_mark_eV": -0.4}}, "shares_within_0.3_eV_of_the_valence_band_top_percent": {"S 3p": 88, "Pb 6s": 7, "Ta 5d": 3, "Pb 6p": 1, "the rest": 2}, "shares_within_0.3_eV_of_the_conduction_band_bottom_percent": {"Ta 5d": 49, "Pb 6p": 25, "S 3p": 17, "the rest": 9}, "shares_of_the_highest_filled_state_percent": {"S 3p": 83, "Pb 6s": 11, "Ta 5d": 2, "Pb 6p": 1, "the rest": 2}, "shares_of_the_lowest_empty_state_percent": {"Ta 5d": 49, "Pb 6p": 34, "S 3p": 9, "the rest": 8}}, "structure": {"cell": {"a": 6.952, "b": 6.959, "c": 8.859, "beta": 107.42}, "sites": [["Rb", "2e", 0.228, 0.25, 0.4364], ["Pb", "2e", 0.2593, 0.25, 0.9472], ["Ta", "2e", 0.7138, 0.25, 0.8178], ["S", "2e", 0.9084, 0.25, 0.6528], ["S", "2e", 0.9149, 0.25, 0.0721], ["S", "4f", 0.4984, 0.0059, 0.2235]], "relaxed_in": "r²SCAN+rVV10", "starting_structure": "a calculated one from the Alexandria database"}, "ground_state": {"method": "r²SCAN+rVV10", "program": "our DFT code", "energy_above_hull_meV_per_atom": 18, "magnetic_order": "none"}, "notes_on_the_results": {"notes": ["Part of Pb 6p lies far down, among the s bands, which pull its lower mark down to −11.7 eV, and can pull its centre too, which comes out at −3.61 eV, so neither is given as a value.", "Part of Ta 5d lies far down, among the s bands, which pull its lower mark down to −9.1 eV, and can pull its centre too, which comes out at −2.78 eV, so neither is given as a value.", "The highest energy at which Rb 4p holds most of the states is −9.74 eV, and the next band begins 2.30 eV above that."]}, "run_times": {"this_property": ["Our DFT code, r²SCAN+rVV10 single point with density of states (14 atoms, 48 k-points, 504-point k-mesh for the density of states): 34 s on 16 vCPUs (AMD EPYC)."]}}